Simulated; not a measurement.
{"step": "CH3CH(CH2)NCHCH* → CH3C(CH2)NCHCH* + H*", "face": "NiSi(010)", "about": "Part of a network of reactions for the thermal atomic layer deposition of NiSi on itself. The slab was cut from the crystal at rev-vdW-DF2's lattice (a = 5.156, b = 3.364, c = 5.600 Å), and is 6.7 Å thick, with its lowest 40% of atoms held and Ni and Si outermost. In rev-vdW-DF2 its surface energy is 16% above that of the lowest face that was tried, (111), at chemical potentials midway between those of the film's equilibria with its two neighbouring solids. In rev-vdW-DF2's tests of this slab with Cl, CO and an adatom, a finer k-mesh than the energies' moved an energy of adsorption by up to 0.01 eV (0.9%), a wider cell (where the site was the same) by 0.05 eV (3.9%), and more held layers by 0.03 eV (2.3%), where the percentages are of those energies' mean size. Large adsorbates in the wide cell also shift the top atoms sideways, by up to 0.5 Å, which those tests don't cover. ", "method": "Plane-wave PAW DFT in our DFT code. rev-vdW-DF2 made the structures and vibrations, from starts that learned potentials proposed, and r²SCAN+rVV10, optB88-vdW and RPBE are single points on those structures. optB88-vdW is close kin to rev-vdW-DF2, so their agreement shows little, and RPBE has no dispersion, so it binds large fragments too weakly. A star marks what is adsorbed. Each fragment is alone in its cell on a clean face, where a film that grows is crowded and rough. Energies are electronic, with no zero-point energy unless they say so. The slab is Ni40Si40, with its lowest 32 atoms held, in a cell of 1.16 nm² by 25 Å, with a dipole correction. Its k-mesh is 2×2 shifted for structures and 3×3 shifted for energies, which are extrapolated from a Gaussian smearing of 0.2 eV. Each energy had a search for lower electronic states. rev-vdW-DF2's also tested for a magnet, and the other methods have spin only where it found one. Wavenumbers are with the slab held still, so by the reduced mass the stretch of a bond to one of its atoms is too low, by up to about half where that atom is much the lighter. Reactants and products are each at their lowest found, and apart, from runs that aren't among those timed here. Atoms count as bonded within 1.22 times the sum of their covalent radii plus 0.1 Å, and hollows of different stacking aren't told apart.", "search": "The learned potential PET-MAD began 18 scans and 40 guesses with the bonds half made, and refined the lowest, which it also tried at 24 other places. Another learned potential climbed from 32 copies of the lowest tops. DFT tried 2 of the lowest paths, and a lower one may exist. Moves between sites and conformers are taken to be faster than the step. One calculator jumped between all these structures, which is the likely cause of any warning on its trajectory's energy.", "known_errors": ["Against 15 barriers of small molecules on Ru, Rh, Ir and NiAl, derived from measurements (three are those of functionals that match molecular beams, one of them RPBE), the mean absolute error was 0.41 eV (46% of the mean size) in rev-vdW-DF2, 0.50 (55%) in r²SCAN+rVV10, 0.35 (39%) in optB88-vdW and 0.16 (18%) in RPBE. On average rev-vdW-DF2 put the 7 from the gas 0.56 eV (77%) too low, the 5 splittings on the surface 0.29 eV (31%) too low and the 3 recombinations 0.28 eV (22%) too high. In rev-vdW-DF2, 29 differences between them of over 0.2 eV (0.87 on average) were 58% off, and 86% had the right sign. So rev-vdW-DF2 missed our pass mark (0.2 eV and 25%, with differences under 50% off and 85% right in sign). RPBE met it. Trends between faces are barely tested. No measured case had a halogen, a precursor or a large ligand, or was on Mo or a silicide.", "A random 162 steps were searched again on PET-MAD alone, about three times as hard and from another seed. In rev-vdW-DF2 its top was over 0.1 eV lower (about 14% of a typical barrier) in 24, and that much higher in 11. Only 10 of the lower ones were converged saddles that lead to the products, and those were at most 0.5 eV lower.", "As a test of the program alone, VASP made r²SCAN+rVV10 single points on the same structures for 1099 steps of smaller fragments without spin. Its barriers differed from our DFT code's by a mean 0.004 eV (0.6% of their mean size), and by at most 0.03."], "outcome": "The top is a saddle that was converged on DFT's forces, with a negative curvature along its mode. DFT relaxations from its two sides gave the structures before and after it. Those could stop at 0.05 eV/Å, so either may be a shelf and no true minimum.", "top_above_the_reactants_eV": {"rev-vdW-DF2": 0.86, "r²SCAN+rVV10": 0.93, "optB88-vdW": 0.87, "RPBE": 0.96, "range": "0.10 eV, 11% of their mean size (0.07 eV without RPBE)"}, "reaction_energy_eV": {"rev-vdW-DF2": 0.22, "r²SCAN+rVV10": 0.21, "optB88-vdW": 0.19, "RPBE": 0.25, "range": "0.06 eV, 28% of their mean size (0.03 eV without RPBE)", "signs": "agree"}, "rates": {"about": "By transition-state theory, at kT/h over the highest in free energy of the top and the two sides, with no tunnelling, diffusion or count of equivalent paths. Where two fragments meet, a constant is per site, and is to be multiplied by both coverages. The adsorbate's atoms vibrate harmonically on a rigid slab, with imaginary modes and those under 50 cm⁻¹ raised to that, which understates the entropy of what is loosely bound.", "°C": [200, 300, 400], "forward": {"rev-vdW-DF2_zero_point_change_to_the_top_eV": -0.16, "rev-vdW-DF2_prefactor_over_the_top_at_300_°C_per_s": "6.0e+12", "log10_rate_constant_per_s": {"rev-vdW-DF2": [5.3, 6.7, 7.6], "r²SCAN+rVV10": [4.5, 6.0, 7.1], "optB88-vdW": [5.2, 6.6, 7.6], "RPBE": [4.2, 5.8, 6.9], "range": [1.1, 0.9, 0.7], "range_without_RPBE": [0.8, 0.7, 0.5]}}, "backward": {"rev-vdW-DF2_zero_point_change_to_the_top_eV": -0.04, "rev-vdW-DF2_prefactor_over_the_top_at_300_°C_per_s": "1.8e+12", "log10_rate_constant_per_s": {"rev-vdW-DF2": [5.9, 7.0, 7.8], "r²SCAN+rVV10": [4.9, 6.2, 7.1], "optB88-vdW": [5.5, 6.6, 7.5], "RPBE": [5.1, 6.4, 7.3], "range": [1.0, 0.8, 0.7], "range_without_RPBE": [1.0, 0.8, 0.7]}}}, "in_rev-vdW-DF2": {"apart": {"CH3CH(CH2)NCHCH*": "C to 1 Ni and 1 Si; N to 1 Si; C to 1 Si", "CH3C(CH2)NCHCH*": "C to 1 Si (×2); N to 1 Si", "H*": "H to 1 Si"}, "along_the_path": {"before": {"eV_against_the_top_on_the_structures_mesh": -0.57, "parting_C6–H7_Å": 1.1, "bonded": "C to 1 Si (×2); N to 1 Si"}, "top": {"eV_against_the_top_on_the_structures_mesh": 0.0, "parting_C6–H7_Å": 1.75, "bonded": "C to 1 Si (×2); N to 1 Si; H to 1 Ni"}, "after": {"eV_against_the_top_on_the_structures_mesh": -0.05, "parting_C6–H7_Å": 2.19, "bonded": "C to 1 Si (×2); N to 1 Si; H to 1 Ni"}}, "at_the_top": {"bonds_to_the_slab_Å": {"C1–Si(s)": [1.88], "N5–Si(s)": [1.85], "H7–Ni(s)": [1.56], "C8–Si(s)": [1.94]}, "own_bonds_Å": {"C1–C3": 1.35, "C3–N5": 1.42, "N5–C6": 1.36, "C6–C8": 1.48, "C6–C11": 1.5}, "bader_charge_e": -1.86, "bader_charges_e": {"C1": -0.68, "C3": 0.3, "N5": -1.42, "C6": 0.48, "C8": -0.59, "C11": 0.03}, "work_function_eV": {"clean": 5.01, "with_it": 4.04}, "d_band_centre_of_the_bonded_atoms_when_clean_eV": -1.77, "largest_move_of_a_slab_atom_Å": 0.15, "wavenumbers_cm-1": "277i 120 142 180 198 240 244 320 405 408 474 507 563 625 656 677 738 770 844 919 954 989 1005 1057 1088 1184 1253 1314 1336 1352 1383 1427 1431 1506 1540 2866 2912 3003 3006 3019 3040 3046", "structure_Å": "C1 0.00 0.00 1.79; H2 -0.02 0.90 2.42; C3 -0.45 -1.13 2.38; H4 -0.78 -1.13 3.42; N5 -0.53 -2.38 1.73; C6 0.14 -3.43 2.26; H7 1.62 -3.29 1.34; C8 -0.17 -4.79 1.75; H9 0.17 -5.57 2.44; H10 -1.26 -4.92 1.56; C11 0.81 -3.29 3.60; H12 1.52 -4.12 3.74; H13 1.34 -2.34 3.70; H14 0.05 -3.35 4.40; Si(s) 0.77 0.19 0.09; Si(s) -1.29 -2.37 0.04; Ni(s) 2.36 -3.24 -0.03; Si(s) 0.81 -4.89 0.08"}}, "run_times": ["a search for a fragment's poses with the learned potential PET-MAD (94 atoms): 1,103 s on 16 vCPUs (Intel Xeon).", "a search for a step's saddles with the learned potential PET-MAD (94 atoms): 954 s on 16 vCPUs (AMD EPYC).", "rev-vdW-DF2 search for a saddle and its ends in our DFT code, with the learned potential PET-MAD choosing the steps (94 atoms): 1,029 s on 16 vCPUs (Intel Xeon).", "rev-vdW-DF2 relaxation of a slab in our DFT code (80 atoms): 40 s on 16 vCPUs (Intel Xeon).", "rev-vdW-DF2 single point on a slab in our DFT code, with a search for lower electronic states, 3 runs (80 to 94 atoms): 38 to 545 s each on 16 vCPUs (AMD EPYC, Intel Xeon).", "r²SCAN+rVV10 single point on a slab in our DFT code, with a search for lower electronic states, 2 runs (80 to 94 atoms): 127 to 477 s each on 16 vCPUs (AMD EPYC, Intel Xeon).", "optB88-vdW single point on a slab in our DFT code, with a search for lower electronic states, 2 runs (80 to 94 atoms): 35 to 61 s each on 16 vCPUs (AMD EPYC).", "RPBE single point on a slab in our DFT code, with a search for lower electronic states, 2 runs (80 to 94 atoms): 28 to 62 s each on 16 vCPUs (AMD EPYC).", "searches for saddles and their ends with a learned potential, and not DFT (94 atoms): 22 s on one shared H100.", "rev-vdW-DF2 force constants of an adsorbate by finite differences in our DFT code, 3 runs (94 atoms): 738 to 1,431 s each on 16 vCPUs (AMD EPYC, Intel Xeon)."]}